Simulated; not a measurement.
{"formula": "TmPO4", "space_group": "I4_1/amd", "property": "the optical frequencies, with the atoms that move in each", "method": {"name": "lattice dynamics at Γ, starting from the crystal as relaxed in B3LYP", "program": "our DFT code", "run_in": "B3LYP", "as_run": ["Our DFT code calculated the vibrations at Γ by perturbation theory in B3LYP, for the relaxed crystal."], "in_general": "The harmonic frequencies at the zone centre of the primitive cell are calculated in the ground state's own method and magnetic order, for a metal or an insulator. They leave out the longitudinal shift, anharmonicity and the rest of the zone, so they can't show that a crystal is stable. Against 15 or more crystals' measurements, r²SCAN's and HSE06's highest frequency was typically 2 or 3% off, more if soft. Our DFT code gives the force constants, or VASP the forces on displaced atoms, from which our own scripts take them. The scripts impose the crystal's symmetry and the acoustic sum rule, and find the modes.", "caveats": ["Our PAW files hold the 4f electrons of Tm in the core, as those of a trivalent ion, so its 4f moments and levels are left out unless a method treats that shell by name."]}, "notes": ["Our DFT code calculated the vibrations at Γ by perturbation theory in B3LYP, for the relaxed crystal."], "structure": {"origin_choice": 2, "cell": {"a": 6.866, "c": 5.993}, "sites": [["Tm", "4a", 0, 0.75, 0.125], ["P", "4b", 0, 0.25, 0.375], ["O", "16h", 0, 0.0752, 0.2135]], "relaxed_in": "B3LYP", "starting_structure": "a measured one from the Crystallography Open Database"}, "values": {"lowest_optical_vibration_at_Γ_in_cm⁻¹": 132, "highest_vibration_at_Γ_without_the_longitudinal_shift_in_cm⁻¹": 1055}, "notes_on_the_results": {"notes": ["Optical vibrations at Γ in cm⁻¹, each with the element that has the largest share of its kinetic energy: 132 (×2, 86% Tm), 135 (100% O), 137 (96% Tm), 190 (×2, 81% O), 192 (×2, 47% O), 242 (100% O), 256 (55% O), 286 (×2, 74% O), 308 (67% O), 332 (100% O), 335 (×2, 98% O), 426 (100% O), 486 (100% O), 518 (×2, 73% O), 559 (100% O), 582 (×2, 79% O), 632 (66% O), 660 (71% O), 980 (100% O), 980 (×2, 58% O), 997 (100% O), 1015 (×2, 59% O), 1053 (55% O), 1055 (60% O). In a polar crystal these are the transverse frequencies.", "Each element's frequency in cm⁻¹, if one of its atoms moved in every primitive cell, all in step, with the other atoms held, as a root mean square over sites and directions: Tm 147, P 734 and O 595. The root mean square of all the frequencies at Γ, with the three acoustic ones as zero, is 574 cm⁻¹."]}, "run_times": {"this_calculation": ["Our DFT code, B3LYP DFPT Γ-point phonons with their ground state (12 atoms, 4×4×4 k-mesh): 11 min on 16 vCPUs (Intel Xeon)."]}}